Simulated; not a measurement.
{"formula": "Zn2GeSiN4", "space_group": "P2_1", "property": "Seebeck coefficient against doping and temperature", "of": {"carriers": "electrons"}, "method": {"name": "Boltzmann equation at a constant relaxation time, on r²SCAN's bands with spin–orbit coupling", "program": "The DFT code and BoltzTraP2 26.3.1", "known_error": "In our only tests with gaps over 1 eV in r²SCAN, on three oxides and TiCoSb, whose gaps reach 2.2 eV, it fell short of all 14 measured coefficients, typically by a third."}, "notes": ["BoltzTraP2 interpolated the bands from 321 k-points that symmetry leaves distinct, and misses further points near the edges by about 2 meV.", "Each mass is that of one parabolic band with as many electrons and the same conductivity or Seebeck coefficient.", "The values without an axis are for grains of all orientations side by side. In so low a symmetry the axes are the conductivity's principal ones, which are found anew at each doping and temperature.", "While one sign of carrier conducts, the coefficient depends on how the relaxation time changes with energy, and not on its length. The second set of values has scattering in proportion to the density of states, which in doped crystals missed measurements by more, nearly always falling short, and sometimes had the wrong sign.", "The highest power factor is sought among the dopings of 10¹⁷ to 10²¹ per cm³ that give the coefficient the carriers' own sign, and leave the Fermi level within 0.5 eV of the gap.", "Doping only moves the Fermi level in the static crystal's bands, which is crude at 10²¹ per cm³. Phonon drag and polarons are left out, and whether the crystal can be so doped or so heated isn't calculated.", "The remaining notes are on the crystal's structure and ground state.", "The gap in r²SCAN is typically 20 to 30% too narrow, by our tests."], "caution": "Some of these results are doubtful; see the notes after them.", "structure": {"cell": {"a": 5.343, "b": 5.098, "c": 6.342, "beta": 90.25}, "sites": [["Zn", "2a", 0.0787, 0, 0.3721], ["Zn", "2a", 0.4106, 0.5009, 0.8788], ["Ge", "2a", 0.4245, 0.503, 0.3704], ["Si", "2a", 0.0742, -0.0011, 0.8786], ["N", "2a", 0.0573, 0.3423, 0.9035], ["N", "2a", 0.091, 0.4007, 0.3482], ["N", "2a", 0.3864, 0.8991, 0.8603], ["N", "2a", 0.4361, 0.8653, 0.3879]], "relaxed_in": "r²SCAN", "starting_structure": "a calculated one from the Materials Project"}, "values": {"net_doping_per_cm3": [1e+18, 1e+19, 1e+20, 1e+21], "seebeck_coefficient_microvolt_per_K": {"300 K": [-327, -146, -40, null], "600 K": [-417, -226, -78, null], "900 K": [-472, -277, -111, null]}, "seebeck_coefficient_with_scattering_by_density_of_states_microvolt_per_K": {"300 K": [-277, -108, -21, null], "600 K": [-366, -178, -44, null], "900 K": [-418, -225, -68, null]}, "seebeck_coefficient_by_axis_microvolt_per_K": {"best conducting": {"300 K": [-327, -146, -40, null], "600 K": [-417, -226, -77, null], "900 K": [-471, -277, -111, null]}, "second": {"300 K": [-327, -146, -40, null], "600 K": [-417, -226, -78, null], "900 K": [-472, -278, -111, null]}, "third": {"300 K": [-327, -146, -40, null], "600 K": [-417, -226, -78, null], "900 K": [-472, -277, -111, null]}}, "conductivity_over_relaxation_time_1e18_per_ohm_m_s": {"300 K": [0.1, 0.99, 8.7, null], "600 K": [0.096, 0.95, 8.6, null], "900 K": [0.092, 0.91, 8.3, null]}, "conductivity_over_relaxation_time_by_axis_1e18_per_ohm_m_s": {"best conducting": {"300 K": [0.1, 1.0, 8.9, null], "600 K": [0.098, 0.97, 8.7, null], "900 K": [0.094, 0.93, 8.5, null]}, "second": {"300 K": [0.1, 0.98, 8.7, null], "600 K": [0.096, 0.94, 8.6, null], "900 K": [0.092, 0.91, 8.3, null]}, "third": {"300 K": [0.099, 0.97, 8.5, null], "600 K": [0.094, 0.93, 8.4, null], "900 K": [0.09, 0.89, 8.2, null]}}, "fermi_level_above_the_conduction_band_bottom_eV": {"300 K": [-0.03, 0.05, 0.26, null], "600 K": [-0.12, 0.01, 0.25, null], "900 K": [-0.23, -0.04, 0.24, null]}, "conductivity_mass_in_electron_masses": {"300 K": [0.28, 0.29, 0.32, null], "600 K": [0.29, 0.3, 0.33, null], "900 K": [0.31, 0.31, 0.34, null]}, "seebeck_mass_in_electron_masses": {"300 K": [0.27, 0.27, 0.29, null], "600 K": [0.28, 0.28, 0.29, null], "900 K": [0.28, 0.28, 0.29, null]}, "highest_power_factor_over_relaxation_time_1e10_W_per_m_K2_s": {"300 K": 2.1, "600 K": 5.9, "900 K": 10}, "doping_at_that_power_factor_per_cm3": {"300 K": 1e+19, "600 K": 4e+19, "900 K": 7e+19}, "seebeck_coefficient_at_that_power_factor_microvolt_per_K": {"300 K": -131, "600 K": -134, "900 K": -136}, "gap_of_these_bands_eV": 3.17}, "ground_state": {"method": "r²SCAN", "program": "dft", "energy_above_hull_meV_per_atom": 6, "magnetic_order": "none"}, "notes_on_the_results": {"notes": ["The bands have a gap of 3.17 eV, against a gap of 3.18 eV without spin–orbit coupling.", "Within 0.3 eV of their bottom, the conduction bands have minima at Γ (one valley).", "A null Seebeck coefficient at one doping is where the Fermi level would lie over 0.5 eV beyond the gap, which wasn't calculated."]}, "run_times": {"this_property": ["r²SCAN+SOC single point with band energies, 3 runs (16 atoms, 54 k-points): from 26 s (bands at 65 k-points) to 53 s (bands at 221 k-points) on 16 vCPUs (AMD EPYC), summing to 1.8 min.", "BoltzTraP2, band interpolation and Boltzmann transport (16 atoms, 18 bands, 321 irreducible k-points): 13 s on 4 vCPUs (AMD EPYC).", "BoltzTraP2, band interpolation and search for valleys (16 atoms, 18 bands, 321 irreducible k-points): 4 s on 4 vCPUs (AMD EPYC).", "Together these used 29 vCPU-minutes."]}}